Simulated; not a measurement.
{"formula": "Fe2IrPt8", "space_group": "C2/m", "property": "relaxed structure and formation energy", "method": {"name": "r²SCAN", "program": "our DFT code", "known_error": "On magnetic metals in our tests, it missed measured formation enthalpies by 0.08 eV per atom and volumes by 2% on average. Its competing phases and elements may have used any of our builds. Put on one zero, their energies agreed within 0.13 meV per atom in nine of ten, but about one magnetic run in fifty ended in another state."}, "notes": ["A learned potential took the relaxation's first steps, and DFT finished it. No distortion of lower symmetry was looked for, except any that an order of spins or orbitals brings, so the crystal may be unstable against one.", "The values with spin–orbit coupling rest on a further run, with no atom moved and the spins started along c. All the others leave it out. In our tests on six compounds, our DFT code and VASP differed by 0.01 eV per atom on average in the coupling's effect on the formation energy.", "The hull is built from a list of measured and predicted phases of these elements, in the same method. Most of those were relaxed by a learned potential and then loosely by DFT, which in a few left the potential's cell as it was.", "In our tests the cohesive energies of 22 transition metals missed by 0.4 eV per atom on average, and a compound carries its elements' errors in proportion.", "The states at the Fermi level are averaged over about 0.1 eV.", "A label such as Pt1 counts that element's sites, in the structure's order.", "The formation energy is relative to ferromagnetic bcc Fe, fcc Ir and fcc Pt.", "Our list of phases has no other structure of this formula, so none was compared.", "r²SCAN puts the magnetic metals Cr, Fe and Co too low in energy beside many of their compounds, so one that has been made can seem unstable, most of all where that element is among its competing phases. In our tests, the formation energies of CoSb, Co₂P, Zr₂Co, HfCo₂, FeGe, FeSi and Cr₃Si lay about 0.1 to 0.2 eV per atom above measured ones, but those of Pt's alloys with Cr or Fe (CrPt₃, FePt, FePt₃ and Fe₃Pt) lay about as far below.", "r²SCAN can give a metal moments that are too large, or that the real one lacks, and can choose the wrong order."], "structure": {"cell": {"a": 14.014, "b": 3.903, "c": 6.189, "beta": 106.46}, "sites": [["Fe", "4i", 0.2759, 0, 0.3544], ["Ir", "2a", 0, 0, 0], ["Pt", "4i", 0.0977, 0, 0.4548], ["Pt", "4i", 0.1812, 0, 0.9142], ["Pt", "4i", 0.3559, 0, 0.7974], ["Pt", "4i", 0.4529, 0, 0.2693]], "relaxed_in": "r²SCAN", "before_relaxation": {"source": "a calculated one from the Alexandria database", "space_group": "C2/m", "cell": {"a": 14.101, "b": 3.928, "c": 6.226, "beta": 106.25}, "sites": [["Fe", "4i", 0.2749, 0, 0.3569], ["Ir", "2a", 0, 0, 0], ["Pt", "4i", 0.0975, 0, 0.4542], ["Pt", "4i", 0.1818, 0, 0.9126], ["Pt", "4i", 0.3571, 0, 0.8005], ["Pt", "4i", 0.4526, 0, 0.27]]}}, "values": {"formation_energy_eV_per_atom": -0.153, "energy_above_hull_meV_per_atom": 78, "cohesive_energy_eV_per_atom": 5.78, "band_gap_eV": 0.0, "states_at_fermi_level_per_eV_per_atom": 0.91, "unenhanced_sommerfeld_coefficient_mJ_per_K2_per_mol_of_atoms": 2.14, "density_g_per_cm3": 19.07, "volume_Å3_per_atom": 14.76, "magnetic_order": "ferromagnetic", "kind_of_order_is_decided_in_this_method": true, "net_moment_μB_per_formula_unit": 9.24, "formation_energy_with_spin_orbit_eV_per_atom": -0.142, "band_gap_with_spin_orbit_eV": 0.0, "states_at_fermi_level_with_spin_orbit_per_eV_per_atom": 0.88, "dimensions_of_bonding": 3, "is_polar": false, "nearest_neighbours_Å": {"Fe–Pt": 2.65, "Ir–Pt": 2.74}, "neighbours": {"Fe": "10 Pt at 2.65 to 2.74 Å and 2 Fe at 2.89 Å [cuboctahedron]", "Ir": "12 Pt at 2.74 to 2.83 Å [cuboctahedron]", "Pt1": "3 Fe (2 at 2.67 and 1 at 2.74 Å), 8 Pt at 2.69 to 2.95 Å and 1 Ir at 2.76 Å [cuboctahedron]", "Pt2": "3 Fe (1 at 2.67 and 2 at 2.74 Å), 8 Pt at 2.72 to 2.79 Å and 1 Ir at 2.74 Å [cuboctahedron]", "Pt3": "3 Fe (1 at 2.65 and 2 at 2.67 Å), 7 Pt at 2.69 to 2.85 Å and 2 Ir at 2.83 Å [cuboctahedron]", "Pt4": "1 Fe at 2.68 Å, 9 Pt at 2.72 to 2.85 Å and 2 Ir at 2.77 Å [cuboctahedron]"}, "shortest_distances_of_other_pairs_Å": {"Fe–Ir": 3.87, "Ir–Ir": 3.9}, "lowest_mixture_of_other_formulas": [{"formula": "FePt5", "space_group": "Cmmm", "share_of_atoms": 0.545, "formation_energy_eV_per_atom": -0.225, "structure_is_from": "OQMD"}, {"formula": "FePt3", "space_group": "Pm-3m", "share_of_atoms": 0.364, "formation_energy_eV_per_atom": -0.297, "structure_is_from": "the Materials Project"}, {"formula": "Ir", "share_of_atoms": 0.091}], "energy_above_that_mixture_meV_per_atom": 78}, "run_times": {"relaxation_and_ground_state": ["The learned potential PET-OMat, first guess at the structure, which DFT may not use (11 atoms): 9 s on 4 vCPUs (AMD EPYC).", "Our DFT code, r²SCAN single point, 2 runs (11 atoms): 9 s (200 k-points, light settings) and 11 s (72 k-points, spin-polarised) on 4 vCPUs (AMD EPYC).", "Our DFT code, r²SCAN single point, 22 runs (spin-polarised): from 7 s (11 atoms, 240 k-points, light settings) to 64 s (22 atoms, 294 k-points) on 16 vCPUs, summing to 7.2 min.", "Our DFT code, r²SCAN relaxation, 3 runs (spin-polarised): from 33 s (22 atoms, 120 k-points, 4 steps) to 64 s (11 atoms, 588 k-points, 4 steps) on 16 vCPUs, summing to 2.4 min.", "Our DFT code, r²SCAN single point with band energies (11 atoms, 588 k-points, bands at 404 k-points, spin-polarised): 2.4 min on 16 vCPUs (Intel Xeon).", "Our DFT code, r²SCAN single point with density of states (11 atoms, 135 k-points, 1,080-point k-mesh for the density of states, spin-polarised): 11 s on 16 vCPUs (AMD EPYC).", "Our DFT code, r²SCAN+SOC single point with density of states (11 atoms, 135 k-points, 1,080-point k-mesh for the density of states): 98 s on 16 vCPUs (Intel Xeon).", "Together these used 3.7 vCPU-hours."]}}